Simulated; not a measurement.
{"formula": "CsAuThTe3", "space_group": "Cmcm", "property": "Mössbauer parameters", "of": {"nucleus": "197Au"}, "method": {"name": "r²SCAN+rVV10", "program": "dft", "known_error": "Those of linear gold(I) were 11 to 38% too small, and those of square-planar gold(III) up to 1.9 mm/s off, most of all where the measured one is near zero."}, "notes": ["Spin–orbit coupling is left out, which can move the gradients at and beside Au, Th and Te. In our tests it moved some heavy elements' by next to nothing, and Bi's in Bi₂Se₃ by over half.", "The remaining notes are on the crystal's structure and ground state.", "The gap in r²SCAN+rVV10 is typically 20 to 30% too narrow, by our tests."], "values": {"sites": {"Au": {"isomer_shift_mm_per_s": null, "quadrupole_splitting_mm_per_s": -0.4, "Vzz_1e21_V_per_m2": -3.81, "asymmetry": 0.04, "Vzz_axis": "along c"}}}, "structure": {"cell": {"a": 4.479, "b": 16.741, "c": 11.585}, "sites": [["Cs", "4c", 0, 0.2507, 0.25], ["Au", "4c", 0, 0.535, 0.25], ["Th", "4a", 0, 0, 0], ["Te", "4c", 0, 0.9324, 0.25], ["Te", "8f", 0, 0.3727, 0.5516]], "relaxed_in": "r²SCAN+rVV10", "starting_structure": "a calculated one from the Open Quantum Materials Database"}, "ground_state": {"method": "r²SCAN+rVV10", "program": "dft", "energy_above_hull_meV_per_atom": 0, "magnetic_order": "none"}, "notes_on_the_results": {"notes": ["The parameters are for atoms at rest. Velocities are for the γ ray of 77.3 keV. The splitting has the sign of eQVzz, for the ground level's tabulated quadrupole moment Q of +547 mb (Stone, IAEA, INDC(NDS)-0833, 2021).", "At Au the isomer shift comes out as −0.58 mm/s.", "By Löwdin's projections in the DFT code, Au's d orbitals hold 9.74 electrons, and dxy + dx²−y² − (dxz + dyz)/2 − dz² is +0.04, with z along the axis of Vzz. These counts move charge from anions to cations, so they compare only between sites with like neighbours, and to about 0.03 electron. A positive imbalance makes Vzz more positive, but uneven p orbitals, which aren't counted, often outweigh it.", "The isomer shift is against a source in Pt, from the density at the nucleus by a straight line that is fitted to the measured shifts of 12 sites. It misses those by nearly a fifth of their range, so the shift isn't given as a value."]}, "run_times": {"this_property": ["r²SCAN+rVV10 single point with electric field gradients (12 atoms, 120 k-points): 20 s on 4 vCPUs (Intel Xeon).", "r²SCAN+rVV10 single point (12 atoms, 120 k-points): 44 s on 4 vCPUs (Intel Xeon).", "Together these used 4.3 vCPU-minutes."]}}